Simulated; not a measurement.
{"formula": "Sc2Zr3Si4", "space_group": "P2_1/c", "property": "orbital make-up of the electronic states", "method": {"name": "r²SCAN, with Löwdin's projections of the states", "program": "our DFT code", "known_error": "In our tests on 61 crystals, our DFT code and VASP agreed within 0.05 eV on a centre and 1 point on a share nine times in ten, but another choice of orbitals often changes a share by 10 to 60% of itself, and typically moves a centre by 0.1 eV, or by 0.3 for an early metal's d and 0.7 for a metal's p."}, "notes": ["Our DFT code projects the states on free atoms' orbitals, made orthogonal by Löwdin's method, and our own script averages over energy, so counts and shares are approximate.", "A shell's centre is the mean energy of the middle 80% of its filled states, over all its element's atoms, and its marks are the means around their 10% and 90% points. Its count includes its share of the bonds, so a formally empty shell has one too.", "Energies are from the Fermi level, and states are counted down to −17 eV. A shell may have gaps between its marks, so its centre is a mean and needn't be a level. Weight in a distant band can pull a mark far out, and the centre too.", "Densities of states are of both spins, and are converged to about 5%, except beside narrow peaks and in dips. Those at the Fermi level are averaged over about 0.1 eV, so beside a steep edge they take in its tail.", "The rest of the states lies in shells that aren't named, such as most elements' outer s, or in no orbital, as between the atoms. Most metals' empty p shells aren't projected on, so their neighbours' counts and shares take in part of that weight.", "The d shell of Sc is wide enough to take in part of the neighbours' states, so its weight in the filled states and at the Fermi level can be too high."], "structure": {"cell": {"a": 7.159, "b": 7.183, "c": 6.958, "beta": 107.52}, "sites": [["Sc", "4e", 0.3043, 0.1764, 0.4209], ["Zr", "2a", 0, 0, 0], ["Zr", "4e", 0.2508, 0.6831, 0.2512], ["Si", "4e", 0.0137, 0.1228, 0.6262], ["Si", "4e", 0.4183, 0.5247, 0.6306]], "relaxed_in": "r²SCAN", "starting_structure": "a calculated one from the Alexandria database"}, "values": {"filled_shells": {"Sc 3d": {"electrons_per_atom": 1.8, "centre_eV": -1.55, "lower_mark_eV": -5.2, "upper_mark_eV": -0.2}, "Zr 4d": {"electrons_per_atom": 3.2, "centre_eV": -1.88, "lower_mark_eV": -5.7, "upper_mark_eV": -0.2}, "Si 3p": {"electrons_per_atom": 3.1, "centre_eV": -2.72, "lower_mark_eV": -5.3, "upper_mark_eV": -1.1}}, "states_at_the_fermi_level_per_eV_per_atom": 0.6, "mean_states_per_eV_per_atom_in_ranges_from_the_fermi_level": {"−1.5 to 0 eV": 0.64, "−0.3 to 0 eV": 0.81, "0 to 0.3 eV": 0.58, "0 to 1.5 eV": 0.41}, "shares_at_the_fermi_level_percent": {"Zr 4d": 53, "Sc 3d": 30, "Si 3p": 9, "the rest": 8}, "states_at_the_fermi_level_per_eV_per_atom_of_its_element": {"Sc 3d": 0.8, "Zr 4d": 0.95, "Si 3p": 0.12}}, "ground_state": {"method": "r²SCAN", "program": "our DFT code", "energy_above_hull_meV_per_atom": 36, "magnetic_order": "none"}, "notes_on_the_results": {"notes": ["Within 1.5 eV of the Fermi level the density of states, per eV and atom and averaged over about 0.1 eV, is highest (0.92) at −0.25 eV. It stays above half of that from −0.78 to +0.47 eV. Within 1.5 eV of the Fermi level it is lowest (0.18) at −0.90 eV."]}, "run_times": {"this_property": ["Our DFT code, r²SCAN single point with density of states (18 atoms, 150 k-points, 900-point k-mesh for the density of states): 49 s on 16 vCPUs (AMD EPYC)."]}}